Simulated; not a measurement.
{"formula": "Na3Sr2OsO6", "space_group": "C2/m", "property": "magnetic ground state among collinear orders", "method": {"name": "r²SCAN", "program": "dft", "known_error": "On insulators without a U in our tests, it told rightly whether a magnet has a net moment or is an antiferromagnet in 124 of 135, missed measured ordered moments by 0.4 μB on average, and gave an order to 9 of 22 that really have none. Its competing phases and elements may have used any of our builds. Put on one zero, their energies agreed within 0.13 meV per atom in nine of ten, but about one magnetic run in fifty ended in another state."}, "notes": ["The moments are spins alone, and a site's is that within a sphere whose radius is about 0.4 of its atom's shortest bond. That holds only a third to three quarters of a 4d or 5d ion's spin.", "A label such as O1 counts that element's sites, in the structure's order.", "The values with spin–orbit coupling rest on a further run, with no atom moved and the spins started along c. All the others leave it out.", "With spin–orbit coupling a gap in r²SCAN is usually too narrow, so it needn't be nearer the real one than the gap without.", "The magnetic orders were compared without spin–orbit coupling, which is strong on Os, and can change which is lowest."], "caution": "Some of these results are doubtful; see the notes after them.", "values": {"magnetic_order": "antiferromagnetic", "kind_of_order_is_decided_in_this_method": true, "net_moment_μB_per_formula_unit": 0.0, "site_moments_μB": {"Os": [1.44, -1.44], "O1": [0.12, -0.12], "O2": [0.12, -0.12]}, "with_spin_orbit": {"sizes_of_spin_moments_μB": {"Os": 1.39}}, "without_it_on_the_same_k_points": {"sizes_of_spin_moments_μB": {"Os": 1.44}}, "list_of_orders": [{"order": "the ground state's order (spins opposed in all of the Os–Os pairs at 5.80 Å, none at 5.92 Å and all at 6.00 Å)", "energy_meV_per_magnetic_atom": -7.8}, {"order": "spins opposed in all of the Os–Os pairs at 5.80 Å, all at 5.92 Å and half at 6.00 Å", "energy_meV_per_magnetic_atom": -6.0}, {"order": "spins opposed in all of the Os–Os pairs at 5.80 Å, none at 5.92 Å and none at 6.00 Å", "energy_meV_per_magnetic_atom": -5.9}, {"order": "spins opposed in none of the Os–Os pairs at 5.80 Å, all at 5.92 Å and half at 6.00 Å", "energy_meV_per_magnetic_atom": -4.0}, {"order": "parallel spins", "energy_meV_per_magnetic_atom": 0}]}, "structure": {"cell": {"a": 5.924, "b": 10.43, "c": 5.8, "beta": 109.32}, "sites": [["Na", "2a", 0, 0, 0], ["Na", "4g", 0, 0.3566, 0], ["Sr", "4h", 0, 0.1687, 0.5], ["Os", "2d", 0, 0.5, 0.5], ["O", "4i", 0.286, 0, 0.7049], ["O", "8j", 0.2056, 0.3641, 0.7167]], "relaxed_in": "r²SCAN", "starting_structure": "a calculated one from the Alexandria database"}, "ground_state": {"method": "r²SCAN", "program": "dft", "energy_above_hull_meV_per_atom": 32}, "notes_on_the_results": {"notes": ["By their coarse meshes of k-points, the list's energies can be several meV off.", "Spins are opposed in all of the Os–Os pairs at 5.80 Å and in none at 5.92 Å.", "This is the lowest state found from seven collinear starts. The list's distances and energies, per Os, are from rougher runs with fewer k-points, on the structure relaxed from parallel spins. With the full k-points, and relaxed only where that promised a gain, this state lies 7.8 meV per Os below parallel spins. Relaxing this order promised next to no gain, so its structure is the one to which the parallel start relaxed. The list leaves out further states, from −1.7 up.", "Without a U, the gap in r²SCAN of a compound with moments on an open d shell can be several times too narrow."]}}